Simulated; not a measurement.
{"formula": "BaAgMgCl6", "space_group": "C2", "property": "effective masses", "method": {"name": "r²SCAN+rVV10 without spin–orbit coupling or phonons, as the bare bands' conductivity masses, averaged over each edge's carriers at 300 K", "program": "The DFT code and BoltzTraP2 26.3.1"}, "notes": ["A carrier's mass is the harmonic mean over directions.", "The distance to the next band is the least at one k-point, among the states within 0.1 eV of the edge.", "The moments are held in their order, which a real crystal may have lost at 300 K. Another order, even of nearly the same energy, can halve or double a heavy mass.", "Values are capped at 50 mₑ. A heavier mass is only rough, and the interpolation's noise can make it far too light.", "The remaining notes are on the crystal's structure and ground state.", "Without a U, the gap in r²SCAN+rVV10 of a compound with moments on an open d shell can be several times too narrow.", "r²SCAN+rVV10 can choose the wrong magnetic order, or give one to a crystal that really has none."], "caution": "Some of these results are doubtful; see the notes after them.", "values": {"electron_mass_mₑ": 12, "electron_masses_by_direction_mₑ": {"along b": 6.4, "normal to the bc plane": 10, "along c": "over 50"}, "electron_density_of_states_mass_mₑ": 7.8, "effective_density_of_conduction_states_at_300_K_per_cm3": 5.5e+20, "distance_to_the_next_conduction_band_of_its_spin_eV": 4.68, "hole_mass_mₑ": 5.2, "hole_masses_by_direction_mₑ": {"along b": 2.0, "at 3° from a": 14, "at 3° from the normal to the ab plane": "over 50"}, "hole_density_of_states_mass_mₑ": 5.0, "effective_density_of_valence_states_at_300_K_per_cm3": 2.8e+20, "distance_to_the_next_valence_band_of_its_spin_eV": 0.12}, "structure": {"cell": {"a": 6.924, "b": 10.934, "c": 6.563, "beta": 94.31}, "sites": [["Ag", "2a", 0, 0, 0], ["Ba", "2b", 0, 0.678, 0.5], ["Mg", "2a", 0, 0.3436, 0], ["Cl", "4c", 0.1192, 0.1676, 0.2273], ["Cl", "4c", 0.171, 0.4781, 0.2467], ["Cl", "4c", 0.1963, 0.8449, 0.197]], "relaxed_in": "r²SCAN+rVV10", "starting_structure": "a calculated one from the Alexandria database"}, "ground_state": {"method": "r²SCAN+rVV10", "program": "dft", "energy_above_hull_meV_per_atom": 66, "magnetic_order": "antiferromagnetic"}, "notes_on_the_results": {"notes": ["Electrons: 6.42 mₑ along b, 10.3 normal to the bc plane and 130 along c, with a harmonic mean of 11.5. Their density-of-states mass, with all bands and valleys, is 7.84 mₑ. At the edge's own wavevector, the next band of its spin lies 5.13 eV higher. Among the states within 0.1 eV of the edge, that vertical distance falls to about 4.68 eV.", "Holes: 2.04 mₑ along b, 13.7 at 3° from a and 83 at 3° from the normal to the ab plane, with a harmonic mean of 5.23. Their density-of-states mass, with all bands and valleys, is 5.02 mₑ. At the edge's own wavevector, the next band of its spin lies 0.22 eV lower. Among the states within 0.1 eV of the edge, that vertical distance falls to about 0.12 eV.", "The gap of these bands, 0.56 eV, is well under HSE06's, 1.51, so their edges may be other states than the real ones, or have other shapes.", "The magnetic cell is twice as large as the crystal's primitive cell. That folds the bands, so the next band can be the same one, brought from another wavevector."], "on_the_method": {"known_error": "We have no test on magnets or on bands as narrow as its electrons' and holes', whose masses depend strongly on the functional, and whose real carriers often hop as small polarons."}}, "run_times": {"this_property": ["r²SCAN+rVV10 single point with band energies, 5 runs (18 atoms, 96 k-points, spin-polarised): from 39 s (bands at 39 k-points) to 3.1 min (bands at 320 k-points) on 16 vCPUs (Intel Xeon), summing to 11 min.", "BoltzTraP2, band interpolation and Boltzmann transport (18 atoms, 8 bands, 320 irreducible k-points): 4 s on 4 vCPUs (AMD EPYC).", "Together these used 2.8 vCPU-hours."]}}